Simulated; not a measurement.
{"material": "Ru₂Si on AlN(0001)", "family": "contacts to nitride semiconductors", "design": {"semiconductor": "AlN", "face": "(0001)", "contact": "Ru2Si"}, "name": "Ru₂Si on AlN(0001)", "semiconductor": "AlN", "semiconductor_face": "(0001)", "contact": "Ru2Si", "contact_structure": "Co₂Si type", "contact_space_group": "Pnma", "spin": "none, so any magnetic order is left out", "terminating_element": null, "segregated_element": null, "method": "Periodic cells of alternating semiconductor and contact, each with two interfaces and its own orientation of the contact, which takes the strain. The learned potential PET-MAD chose each cell's endings and arrangement. Our DFT code then relaxed all but the semiconductor's middle in r²SCAN (PAW, 480 eV). A barrier joins r²SCAN's Fermi level to the bulk's HSE06 band edges through the electrostatic potential in that middle, with spin–orbit coupling in the valence edge. It is the named face's, and the interface energy is the mean of that face's and the opposite one's. The interface energy is against the bulk semiconductor and the strained contact, whose strain energy is the learned potential's, at the chemical potentials given, which are in the middle of any range that is left free, and against the pure element for any added atoms. That with no reservoir has each cell at the potentials that favour it least, of those that the two crystals allow. A relaxation has settled once its forces are under 0.12 eV/Å and the next step promises under 0.03 eV, or once they are under 0.35 eV/Å and two steps have gained under 0.03 eV.", "check_against_measurements": {"summary": "This method failed its comparison with measurements on such contacts. Against published electron barriers of 13 contacts on GaN and AlN, it was 1.16 eV off (root mean square), though studies of n-type and p-type layers differ by more than that among themselves. Within one study, the difference between two contacts was 1.00 eV off, which is worse than the 0.42 eV of predicting none. AlGaN₂, BN, most compounds and interface energies are unchecked. That comparison came before the search was made to favour stoichiometric faces, and a rerun of most of its cases was still worse than predicting none. The calculated gaps of GaN and AlN are 3.15 and 5.61 eV, against a measured 3.43 (Liu et al., MRS Proceedings) and 6.02 (Physical Review B 82, 075208, 2010). So these values are this method's, and aren't known to be a real contact's.", "properties": {}}, "notes": ["on this polar face the barrier is rough, as the potential's slope in the semiconductor's middle is followed in a straight line to the face", "every interface is clean and at 0 K; the search lets the outer 3 to 4 Å of each crystal mix, which for a reactive metal can take up most or all of the contact, as that may be only 11 Å thick", "the search is short and can miss the lowest arrangement, and the barriers have no image lowering or band bending", "the k-mesh is shifted to leave out the zone's centre, so states at a band's very edge aren't sampled; a negative barrier means that the Fermi level lies in the band, and its size is rough", "VASP supplied the band edges' small steps from the k-mesh to the true extrema, and the spin–orbit shift", "in choosing the cells, any more or less N than a stoichiometric face has was priced at whichever end of the semiconductor's range of chemical potentials favours it least", "the search could add or remove outer atoms, so the element that meets the contact needn't be the one that usually ends this face"], "electron_barrier_eV": 2.39, "hole_barrier_eV": 3.21, "hse06_band_gap_eV": 5.61, "interface_energy_J_per_m2": 2.39, "interface_energy_with_no_reservoir_J_per_m2": 2.78, "values_are": "means over the cells", "cells_without_a_result": 0, "barrier_standard_error_eV": 0.19, "barrier_standard_error_is": "from the 0.27 eV by which such a contact's cells usually scatter", "chemical_potentials_against_the_elements_eV": {"Al": -1.63, "N": -1.63, "Ru": -0.3, "Si": -0.6}, "cells": [{"contact_face": "(100)", "contact_strains_percent": [2.6, -3.8], "area_angstrom2": 58.5, "formula": "Al63N63Ru42Si27", "electron_barrier_eV": 2.52, "hole_barrier_eV": 3.08, "interface_energy_J_per_m2": 2.22, "rough_electron_barrier_at_the_opposite_face_eV": 2.07, "k_mesh": [4, 4, 1], "largest_force_eV_per_angstrom": 0.1, "relaxation_settled": true, "thickest_mixed_layer_angstrom": 0.0, "contact_atoms": 69, "contact_atoms_over_3.6_angstrom_from_the_semiconductors": 50, "structure_from_the_learned_potential": {"lattice_angstrom": [[-1.553, 8.069, 0.0], [-6.212, -5.38, 0.0], [1.529, 3.171, 38.606]], "species": ["Si", "Si", "Ru", "Ru", "Ru", "Ru", "Ru", "Ru", "Ru", "Ru", "Si", "Si", "Si", "Ru", "Si", "Si", "Si", "N", "N", "N", "N", "N", "N", "N", "Al", "Al", "Al", "Al", "Al", "Al", "Al", "N", "N", "N", "N", "N", "N", "N", "Al", "Al", "Al", "Al", "Al", "Al", "Al", "N", "N", "N", "N", "N", "N", "N", "Al", "Al", "Al", "Al", "Al", "Al", "Al", "N", "N", "N", "N", "N", "N", "N", "Al", "Al", "Al", "Al", "Al", "Al", "Al", "N", "N", "N", "N", "N", "N", "N", "Al", "Al", "Al", "Al", "Al", "Al", "Al", "N", "N", "N", "N", "N", "N", "N", "Al", "Al", "Al", "Al", "Al", "Al", "Al", "N", "N", "N", "N", "N", "N", "N", "Al", "Al", "Al", "Al", "Al", "Al", "Al", "N", "N", "N", "N", "N", "N", "N", "Al", "Al", "Al", "Al", "Al", "Al", "Al", "N", "N", "N", "N", "N", "N", "N", "Al", "Al", "Al", "Al", "Al", "Al", "Al", "Ru", "Si", "Si", "Si", "Si", "Ru", "Ru", "Si", "Ru", "Ru", "Ru", "Ru", "Ru", "Ru", "Si", "Si", "Si", "Si", "Ru", "Ru", "Ru", "Ru", "Ru", "Ru", "Ru", "Ru", "Si", "Si", "Si", "Si", "Ru", "Ru", "Ru", "Ru", "Ru", "Ru", "Ru", "Ru", "Si", "Si", "Si", "Si", "Ru", "Ru", "Ru", "Ru", "Ru", "Ru", "Ru", "Ru", "Si", "Si"], "cartesian_positions_angstrom": [[-4.437, 3.275, -15.222], [-4.299, -0.891, -15.147], [-2.008, -0.423, -15.194], [-6.409, 2.718, -14.25], [-2.482, 3.741, -14.041], [-3.999, 1.092, -13.811], [-3.129, -2.472, -13.676], [-5.986, -1.378, -13.687], [-0.968, 1.237, -13.246], [-2.114, 6.507, -13.161], [-2.698, -0.313, -12.372], [-4.91, -2.939, -12.192], [-6.034, 0.484, -12.221], [-4.717, 3.07, -12.191], [-2.237, 2.623, -11.991], [-3.285, 4.963, -11.924], [-7.191, 2.747, -11.902], [-3.032, -0.077, -10.461], [-4.745, -2.685, -10.346], [-6.167, 0.062, -10.366], [-1.642, 2.708, -10.282], [-3.112, 5.342, -10.194], [-7.699, 2.696, -10.177], [-4.668, 2.689, -10.086], [-4.635, -0.893, -9.779], [-1.509, 4.502, -9.673], [-1.518, -0.911, -9.687], [-3.158, 1.735, -9.658], [-6.269, -3.563, -9.661], [-4.722, 4.465, -9.638], [-6.167, 1.785, -9.561], [-4.65, -0.89, -7.866], [-1.532, 4.484, -7.802], [-1.55, -0.894, -7.81], [-6.225, -3.571, -7.793], [-3.1, 1.761, -7.783], [-4.677, 4.502, -7.76], [-6.216, 1.776, -7.714], [-3.104, 5.382, -7.179], [-4.669, -2.673, -7.171], [-3.105, -0.018, -7.169], [-1.562, 2.688, -7.165], [-4.654, 2.693, -7.16], [-6.196, -0.015, -7.153], [-0.007, 0.006, -7.16], [-4.665, -2.683, -5.287], [-6.206, -0.011, -5.277], [-3.109, -0.01, -5.287], [-4.654, 2.691, -5.276], [-0.005, 0.004, -5.28], [-1.558, 2.691, -5.284], [-3.1, 5.38, -5.291], [-6.215, -3.584, -4.67], [-1.554, 4.482, -4.669], [-4.658, -0.899, -4.661], [-6.211, 1.793, -4.676], [-1.552, -0.899, -4.67], [-3.107, 1.789, -4.671], [-4.658, 4.486, -4.676], [-6.212, -3.586, -2.781], [-1.553, 4.483, -2.781], [-4.659, -0.897, -2.781], [-6.212, 1.793, -2.781], [-1.553, -0.897, -2.781], [-3.106, 1.793, -2.781], [-4.659, 4.483, -2.781], [-4.659, -2.69, -2.193], [-6.212, 0.0, -2.193], [-3.106, 0.0, -2.193], [-4.659, 2.69, -2.193], [0.0, 0.0, -2.193], [-1.553, 2.69, -2.193], [-3.106, 5.38, -2.193], [-4.659, -2.69, -0.294], [-6.212, 0.0, -0.294], [-3.106, 0.0, -0.294], [-4.659, 2.69, -0.294], [0.0, 0.0, -0.294], [-1.553, 2.69, -0.294], [-3.106, 5.38, -0.294], [-6.212, -3.586, 0.294], [-1.553, 4.483, 0.294], [-4.659, -0.897, 0.294], [-6.212, 1.793, 0.294], [-1.553, -0.897, 0.294], [-3.106, 1.793, 0.294], [-4.659, 4.483, 0.294], [-6.212, -3.586, 2.193], [-1.553, 4.483, 2.193], [-4.659, -0.897, 2.193], [-6.212, 1.793, 2.193], [-1.553, -0.897, 2.193], [-3.106, 1.793, 2.193], [-4.659, 4.483, 2.193], [-4.659, -2.69, 2.781], [-6.212, 0.0, 2.781], [-3.106, 0.0, 2.781], [-4.659, 2.69, 2.781], [0.0, 0.0, 2.781], [-1.553, 2.69, 2.781], [-3.106, 5.38, 2.781], [-4.656, -2.689, 4.693], [-6.21, -0.001, 4.682], [-3.104, 0.001, 4.697], [-4.658, 2.69, 4.69], [-0.003, -0.002, 4.689], [-1.556, 2.69, 4.687], [-3.107, 5.38, 4.688], [-6.213, -3.585, 5.254], [-1.552, 4.486, 5.254], [-4.661, -0.893, 5.262], [-6.213, 1.791, 5.256], [-1.552, -0.901, 5.268], [-3.107, 1.796, 5.265], [-4.655, 4.481, 5.266], [-1.548, 4.49, 7.159], [-6.219, 1.791, 7.161], [-6.213, -3.579, 7.162], [-4.663, -0.886, 7.184], [-4.649, 4.476, 7.189], [-1.552, -0.907, 7.201], [-3.105, 1.796, 7.193], [-4.658, -2.688, 7.719], [-6.226, 0.011, 7.751], [-4.68, 2.676, 7.746], [-3.106, -0.001, 7.723], [-1.543, 2.71, 7.728], [-3.089, 5.359, 7.756], [-6.202, -5.366, 7.734], [-4.647, -2.682, 9.627], [-6.234, 0.005, 9.678], [-4.698, 2.647, 9.67], [-0.002, 0.031, 9.642], [-1.555, 2.734, 9.649], [-3.106, -0.011, 9.672], [-3.073, 5.335, 9.712], [-4.687, -0.92, 10.201], [-4.68, 4.449, 10.204], [-3.11, 1.827, 10.158], [-1.508, -0.918, 10.168], [-6.214, -3.524, 10.262], [-6.258, 1.784, 10.366], [-1.512, 4.478, 10.388], [-2.969, 0.101, 11.951], [-6.917, 3.488, 12.453], [-5.138, -0.278, 12.663], [-4.455, 4.095, 12.712], [-2.172, 2.163, 12.805], [-6.144, -2.449, 12.947], [-6.888, 1.277, 13.022], [-3.016, 6.55, 12.772], [-4.261, 1.95, 13.902], [-3.437, -2.0, 14.002], [-2.329, 4.41, 13.762], [-1.128, 0.446, 14.131], [-5.526, -0.371, 14.947], [-6.275, 3.673, 14.651], [-3.229, 0.077, 15.277], [-4.056, 4.144, 15.35], [-6.349, -2.628, 15.335], [-7.086, 1.447, 15.457], [-2.444, 2.318, 15.886], [-3.115, 6.382, 16.05], [-4.294, -2.31, 16.6], [-5.015, 1.899, 16.556], [-1.31, 4.527, 16.695], [-0.441, 0.719, 16.718], [-3.097, 0.104, 17.602], [-3.852, 4.147, 17.656], [-5.433, -0.354, 17.788], [-6.174, 3.686, 17.949], [-2.398, 2.313, 18.313], [-3.197, 6.383, 18.43], [-6.256, -2.591, 18.501], [-7.053, 1.421, 18.254], [-3.811, -2.1, 19.247], [-4.557, 1.897, 19.278], [-1.876, 4.527, 19.426], [-1.109, 0.484, 19.454], [-5.661, -0.376, 20.254], [-6.396, 3.676, 20.373], [-3.283, 0.132, 20.364], [-4.016, 4.048, 20.245], [-6.477, -2.622, 20.882], [-7.298, 1.415, 20.63], [-2.496, 2.308, 21.189], [-3.45, 6.32, 21.032], [-4.412, -2.186, 21.881], [-5.361, 1.74, 22.079], [-1.487, 4.863, 22.123], [-0.631, 0.372, 22.142], [-3.256, 0.026, 22.773], [-4.14, 4.095, 22.615], [-5.576, -0.384, 23.124], [-6.392, 3.693, 23.214]]}, "structure_relaxed_in_r2scan": {"lattice_angstrom": [[-1.553, 8.069, 0.0], [-6.212, -5.38, 0.0], [1.708, 3.176, 38.613]], "species": ["Si", "Si", "Ru", "Ru", "Ru", "Ru", "Ru", "Ru", "Ru", "Ru", "Si", "Si", "Si", "Ru", "Si", "Si", "Si", "N", "N", "N", "N", "N", "N", "N", "Al", "Al", "Al", "Al", "Al", "Al", "Al", "N", "N", "N", "N", "N", "N", "N", "Al", "Al", "Al", "Al", "Al", "Al", "Al", "N", "N", "N", "N", "N", "N", "N", "Al", "Al", "Al", "Al", "Al", "Al", "Al", "N", "N", "N", "N", "N", "N", "N", "Al", "Al", "Al", "Al", "Al", "Al", "Al", "N", "N", "N", "N", "N", "N", "N", "Al", "Al", "Al", "Al", "Al", "Al", "Al", "N", "N", "N", "N", "N", "N", "N", "Al", "Al", "Al", "Al", "Al", "Al", "Al", "N", "N", "N", "N", "N", "N", "N", "Al", "Al", "Al", "Al", "Al", "Al", "Al", "N", "N", "N", "N", "N", "N", "N", "Al", "Al", "Al", "Al", "Al", "Al", "Al", "N", "N", "N", "N", "N", "N", "N", "Al", "Al", "Al", "Al", "Al", "Al", "Al", "Ru", "Si", "Si", "Si", "Si", "Ru", "Ru", "Si", "Ru", "Ru", "Ru", "Ru", "Ru", "Ru", "Si", "Si", "Si", "Si", "Ru", "Ru", "Ru", "Ru", "Ru", "Ru", "Ru", "Ru", "Si", "Si", "Si", "Si", "Ru", "Ru", "Ru", "Ru", "Ru", "Ru", "Ru", "Ru", "Si", "Si", "Si", "Si", "Ru", "Ru", "Ru", "Ru", "Ru", "Ru", "Ru", "Ru", "Si", "Si"], "cartesian_positions_angstrom": [[-4.429, 3.294, -15.217], [-4.357, -0.881, -15.119], [-2.062, -0.421, -15.163], [-6.371, 2.838, -14.134], [-2.446, 3.747, -14.068], [-4.012, 1.106, -13.719], [-3.176, -2.484, -13.631], [-5.976, -1.333, -13.592], [-0.957, 1.258, -13.249], [-2.084, 6.511, -13.179], [-2.659, -0.337, -12.41], [-4.94, -2.946, -12.148], [-6.033, 0.53, -12.183], [-4.727, 3.074, -12.122], [-2.249, 2.62, -12.008], [-3.253, 4.976, -11.936], [-7.247, 2.742, -11.862], [-3.027, -0.081, -10.432], [-4.753, -2.684, -10.302], [-6.169, 0.072, -10.326], [-1.648, 2.707, -10.27], [-3.105, 5.339, -10.181], [-7.701, 2.7, -10.124], [-4.669, 2.69, -9.986], [-4.632, -0.885, -9.781], [-1.506, 4.499, -9.676], [-1.521, -0.916, -9.688], [-3.155, 1.73, -9.664], [-6.279, -3.555, -9.653], [-4.715, 4.47, -9.643], [-6.171, 1.788, -9.539], [-4.65, -0.888, -7.836], [-1.532, 4.482, -7.78], [-1.548, -0.895, -7.784], [-6.226, -3.57, -7.764], [-3.091, 1.757, -7.755], [-4.674, 4.514, -7.736], [-6.222, 1.775, -7.675], [-3.101, 5.384, -7.182], [-4.667, -2.67, -7.174], [-3.103, -0.02, -7.17], [-1.563, 2.688, -7.165], [-4.649, 2.696, -7.189], [-6.195, -0.017, -7.153], [-0.009, 0.008, -7.16], [-4.665, -2.683, -5.275], [-6.205, -0.012, -5.262], [-3.108, -0.011, -5.273], [-4.652, 2.693, -5.277], [-0.006, 0.007, -5.264], [-1.558, 2.692, -5.27], [-3.097, 5.382, -5.279], [-6.215, -3.582, -4.677], [-1.552, 4.482, -4.675], [-4.657, -0.9, -4.668], [-6.208, 1.795, -4.69], [-1.552, -0.898, -4.676], [-3.109, 1.79, -4.682], [-4.657, 4.485, -4.689], [-6.212, -3.586, -2.781], [-1.553, 4.483, -2.781], [-4.659, -0.897, -2.781], [-6.212, 1.793, -2.781], [-1.553, -0.897, -2.781], [-3.106, 1.793, -2.781], [-4.659, 4.483, -2.781], [-4.659, -2.69, -2.193], [-6.212, 0.0, -2.193], [-3.106, 0.0, -2.193], [-4.659, 2.69, -2.193], [0.0, 0.0, -2.193], [-1.553, 2.69, -2.193], [-3.106, 5.38, -2.193], [-4.659, -2.69, -0.294], [-6.212, 0.0, -0.294], [-3.106, 0.0, -0.294], [-4.659, 2.69, -0.294], [0.0, 0.0, -0.294], [-1.553, 2.69, -0.294], [-3.106, 5.38, -0.294], [-6.212, -3.586, 0.294], [-1.553, 4.483, 0.294], [-4.659, -0.897, 0.294], [-6.212, 1.793, 0.294], [-1.553, -0.897, 0.294], [-3.106, 1.793, 0.294], [-4.659, 4.483, 0.294], [-6.212, -3.586, 2.193], [-1.553, 4.483, 2.193], [-4.659, -0.897, 2.193], [-6.212, 1.793, 2.193], [-1.553, -0.897, 2.193], [-3.106, 1.793, 2.193], [-4.659, 4.483, 2.193], [-4.659, -2.69, 2.781], [-6.212, 0.0, 2.781], [-3.106, 0.0, 2.781], [-4.659, 2.69, 2.781], [0.0, 0.0, 2.781], [-1.553, 2.69, 2.781], [-3.106, 5.38, 2.781], [-4.66, -2.689, 4.682], [-6.213, 0.001, 4.674], [-3.107, 0.0, 4.687], [-4.662, 2.689, 4.68], [-0.007, -0.001, 4.68], [-1.558, 2.691, 4.678], [-3.11, 5.38, 4.677], [-6.216, -3.585, 5.267], [-1.556, 4.487, 5.264], [-4.665, -0.894, 5.272], [-6.217, 1.792, 5.268], [-1.555, -0.902, 5.28], [-3.11, 1.796, 5.275], [-4.659, 4.481, 5.275], [-1.556, 4.491, 7.152], [-6.227, 1.791, 7.159], [-6.218, -3.579, 7.161], [-4.668, -0.888, 7.174], [-4.658, 4.474, 7.177], [-1.557, -0.91, 7.19], [-3.113, 1.796, 7.183], [-4.659, -2.69, 7.748], [-6.232, 0.008, 7.775], [-4.69, 2.678, 7.772], [-3.11, -0.003, 7.746], [-1.551, 2.712, 7.751], [-3.099, 5.353, 7.787], [-6.21, -5.367, 7.764], [-4.648, -2.689, 9.635], [-6.236, 0.001, 9.672], [-4.712, 2.654, 9.672], [-0.006, 0.036, 9.652], [-1.563, 2.738, 9.644], [-3.105, -0.012, 9.651], [-3.088, 5.326, 9.708], [-4.692, -0.923, 10.222], [-4.691, 4.445, 10.271], [-3.115, 1.834, 10.161], [-1.509, -0.928, 10.184], [-6.226, -3.517, 10.293], [-6.27, 1.771, 10.412], [-1.511, 4.48, 10.426], [-3.011, 0.103, 11.917], [-7.01, 3.468, 12.502], [-5.16, -0.3, 12.673], [-4.566, 4.064, 12.76], [-2.199, 2.158, 12.766], [-6.194, -2.473, 12.966], [-6.915, 1.271, 13.044], [-3.024, 6.566, 12.758], [-4.253, 1.9, 13.917], [-3.463, -1.93, 13.958], [-2.409, 4.403, 13.725], [-1.261, 0.432, 14.138], [-5.594, -0.382, 14.954], [-6.277, 3.663, 14.695], [-3.324, 0.067, 15.399], [-4.089, 4.131, 15.376], [-6.337, -2.666, 15.402], [-7.111, 1.487, 15.511], [-2.45, 2.341, 15.915], [-3.177, 6.347, 15.987], [-4.269, -2.26, 16.62], [-5.009, 1.857, 16.616], [-1.345, 4.579, 16.669], [-0.527, 0.656, 16.754], [-3.102, 0.091, 17.68], [-3.869, 4.138, 17.69], [-5.464, -0.37, 17.789], [-6.221, 3.701, 17.873], [-2.366, 2.316, 18.333], [-3.163, 6.373, 18.394], [-6.239, -2.582, 18.516], [-7.006, 1.433, 18.368], [-3.758, -2.118, 19.318], [-4.498, 1.93, 19.354], [-1.852, 4.541, 19.419], [-1.083, 0.475, 19.455], [-5.587, -0.375, 20.237], [-6.367, 3.671, 20.273], [-3.241, 0.146, 20.448], [-3.976, 4.066, 20.373], [-6.35, -2.607, 20.909], [-7.169, 1.42, 20.709], [-2.38, 2.336, 21.216], [-3.357, 6.335, 21.045], [-4.286, -2.21, 21.934], [-5.206, 1.786, 22.102], [-1.404, 4.852, 22.099], [-0.539, 0.39, 22.126], [-3.15, 0.024, 22.849], [-3.99, 4.154, 22.762], [-5.498, -0.379, 23.084], [-6.291, 3.715, 23.165]]}}, {"contact_face": "(001)", "contact_strains_percent": [3.4, 2.2], "area_angstrom2": 66.8, "formula": "Al72N72Ru54Si31", "electron_barrier_eV": 2.26, "hole_barrier_eV": 3.35, "interface_energy_J_per_m2": 2.55, "rough_electron_barrier_at_the_opposite_face_eV": 2.98, "k_mesh": [6, 2, 1], "largest_force_eV_per_angstrom": 0.051, "relaxation_settled": true, "thickest_mixed_layer_angstrom": 0.0, "contact_atoms": 85, "contact_atoms_over_3.6_angstrom_from_the_semiconductors": 61, "structure_from_the_learned_potential": {"lattice_angstrom": [[0.0, 5.38, 0.0], [-12.424, 0.0, 0.0], [-6.113, 1.809, 39.951]], "species": ["Ru", "Ru", "Ru", "Ru", "Ru", "Ru", "Si", "Si", "Si", "Ru", "Ru", "Ru", "Ru", "Ru", "Ru", "Si", "Si", "Si", "Si", "N", "N", "N", "N", "N", "N", "N", "N", "Al", "Al", "Al", "Al", "Al", "Al", "Al", "Al", "N", "N", "N", "N", "N", "N", "N", "N", "Al", "Al", "Al", "Al", "Al", "Al", "Al", "Al", "N", "N", "N", "N", "N", "N", "N", "N", "Al", "Al", "Al", "Al", "Al", "Al", "Al", "Al", "N", "N", "N", "N", "N", "N", "N", "N", "Al", "Al", "Al", "Al", "Al", "Al", "Al", "Al", "N", "N", "N", "N", "N", "N", "N", "N", "Al", "Al", "Al", "Al", "Al", "Al", "Al", "Al", "N", "N", "N", "N", "N", "N", "N", "N", "Al", "Al", "Al", "Al", "Al", "Al", "Al", "Al", "N", "N", "N", "N", "N", "N", "N", "N", "Al", "Al", "Al", "Al", "Al", "Al", "Al", "Al", "N", "N", "N", "N", "N", "N", "N", "N", "Al", "Al", "Al", "Al", "Al", "Al", "Al", "Al", "N", "N", "N", "N", "N", "N", "N", "N", "Al", "Al", "Al", "Al", "Al", "Al", "Al", "Al", "Ru", "Ru", "Si", "Si", "Ru", "Si", "Ru", "Ru", "Ru", "Si", "Si", "Si", "Ru", "Ru", "Ru", "Ru", "Ru", "Ru", "Si", "Si", "Si", "Ru", "Ru", "Ru", "Ru", "Ru", "Ru", "Si", "Si", "Si", "Ru", "Ru", "Ru", "Ru", "Ru", "Ru", "Si", "Si", "Si", "Ru", "Ru", "Ru", "Ru", "Ru", "Ru", "Si", "Si", "Si", "Ru", "Ru", "Ru", "Ru", "Ru", "Ru", "Si", "Si", "Si", "Ru", "Ru", "Ru", "Ru", "Ru", "Ru", "Si", "Si", "Si"], "cartesian_positions_angstrom": [[-1.55, 4.798, -14.863], [-9.784, 4.774, -14.848], [-5.736, 4.774, -14.849], [-10.011, 2.051, -14.201], [-5.501, 2.046, -14.206], [-1.547, 2.074, -14.188], [-7.768, 0.385, -13.708], [-3.591, 0.87, -13.379], [-11.923, 0.875, -13.369], [-3.576, 3.907, -13.351], [-11.945, 3.911, -13.358], [-7.755, 3.422, -13.373], [-9.592, 0.168, -12.25], [-5.942, 0.172, -12.254], [-1.55, 0.134, -12.117], [-1.548, 3.175, -12.113], [-5.339, 3.038, -12.066], [-10.198, 3.041, -12.06], [-7.768, 1.814, -11.742], [-1.552, 2.743, -10.357], [-4.744, 2.707, -10.348], [-10.787, 2.707, -10.343], [-3.024, 0.026, -10.272], [-0.083, 0.027, -10.267], [-6.198, 5.343, -10.145], [-9.332, 5.343, -10.14], [-7.766, 2.55, -10.124], [-3.113, 1.799, -9.773], [-12.417, 1.799, -9.768], [-10.937, 4.519, -9.71], [-4.594, 4.518, -9.713], [-7.765, 4.433, -9.675], [-1.554, 4.519, -9.601], [-6.17, 1.723, -9.546], [-9.361, 1.723, -9.544], [-3.108, 1.818, -7.849], [-12.421, 1.818, -7.846], [-10.898, 4.479, -7.795], [-4.632, 4.479, -7.798], [-7.764, 4.455, -7.766], [-1.553, 4.48, -7.738], [-6.19, 1.785, -7.701], [-9.34, 1.785, -7.699], [-3.105, 0.021, -7.191], [-0.002, 0.02, -7.19], [-1.554, 2.689, -7.187], [-6.202, 5.349, -7.166], [-9.329, 5.348, -7.165], [-4.634, 2.702, -7.159], [-10.896, 2.702, -7.157], [-7.765, 2.678, -7.136], [-9.322, -0.012, -5.272], [-10.884, 2.693, -5.27], [-6.208, 5.368, -5.272], [-7.765, 2.683, -5.255], [-3.108, 5.391, -5.291], [-4.646, 2.693, -5.272], [0.001, 0.011, -5.29], [-1.553, 2.684, -5.291], [-10.877, 4.485, -4.674], [-0.005, 1.794, -4.671], [-7.765, 4.478, -4.671], [-9.324, 1.788, -4.679], [-4.653, 4.486, -4.674], [-6.206, 1.788, -4.679], [-1.554, 4.486, -4.692], [-3.102, 1.794, -4.671], [-10.871, 4.483, -2.781], [0.0, 1.793, -2.781], [-7.765, 4.483, -2.781], [-9.318, 1.793, -2.781], [-4.659, 4.483, -2.781], [-6.212, 1.793, -2.781], [-1.553, 4.483, -2.781], [-3.106, 1.793, -2.781], [-9.318, 0.0, -2.193], [-10.871, 2.69, -2.193], [-6.212, 5.38, -2.193], [-7.765, 2.69, -2.193], [-3.106, 5.38, -2.193], [-4.659, 2.69, -2.193], [0.0, 0.0, -2.193], [-1.553, 2.69, -2.193], [-9.318, 0.0, -0.294], [-10.871, 2.69, -0.294], [-6.212, 5.38, -0.294], [-7.765, 2.69, -0.294], [-3.106, 5.38, -0.294], [-4.659, 2.69, -0.294], [0.0, 0.0, -0.294], [-1.553, 2.69, -0.294], [-10.871, 4.483, 0.294], [0.0, 1.793, 0.294], [-7.765, 4.483, 0.294], [-9.318, 1.793, 0.294], [-4.659, 4.483, 0.294], [-6.212, 1.793, 0.294], [-1.553, 4.483, 0.294], [-3.106, 1.793, 0.294], [-10.871, 4.483, 2.193], [0.0, 1.793, 2.193], [-7.765, 4.483, 2.193], [-9.318, 1.793, 2.193], [-4.659, 4.483, 2.193], [-6.212, 1.793, 2.193], [-1.553, 4.483, 2.193], [-3.106, 1.793, 2.193], [-9.318, 0.0, 2.781], [-10.871, 2.69, 2.781], [-6.212, 5.38, 2.781], [-7.765, 2.69, 2.781], [-3.106, 5.38, 2.781], [-4.659, 2.69, 2.781], [0.0, 0.0, 2.781], [-1.553, 2.69, 2.781], [-9.315, 0.004, 4.693], [-10.866, 2.689, 4.694], [-6.214, 5.382, 4.692], [-7.765, 2.692, 4.703], [-3.107, 5.374, 4.69], [-4.664, 2.69, 4.694], [0.0, -0.005, 4.689], [-1.553, 2.69, 4.679], [-10.868, 4.486, 5.258], [-0.005, 1.792, 5.249], [-7.764, 4.49, 5.263], [-9.317, 1.793, 5.273], [-4.662, 4.484, 5.263], [-6.212, 1.791, 5.27], [-1.553, 4.477, 5.265], [-3.102, 1.792, 5.248], [-3.099, 1.792, 7.147], [-0.008, 1.791, 7.149], [-10.859, 4.489, 7.176], [-4.672, 4.486, 7.186], [-1.551, 4.474, 7.184], [-7.763, 4.499, 7.19], [-6.214, 1.788, 7.201], [-9.315, 1.792, 7.209], [-10.898, 2.69, 7.719], [-3.107, 0.011, 7.721], [-4.635, 2.681, 7.723], [-12.419, 0.01, 7.724], [-7.76, 2.714, 7.737], [-1.555, 2.671, 7.752], [-9.316, 5.374, 7.755], [-6.215, 5.377, 7.761], [-10.91, 2.685, 9.623], [-3.122, 5.382, 9.627], [-4.626, 2.667, 9.627], [-12.402, 5.382, 9.638], [-1.557, 2.654, 9.674], [-7.761, 2.737, 9.661], [-9.301, -0.003, 9.736], [-6.24, 5.376, 9.763], [-1.557, 4.497, 10.136], [-9.32, 1.827, 10.122], [-6.22, 1.824, 10.176], [-4.62, 4.447, 10.187], [-10.905, 4.45, 10.229], [-12.412, 1.761, 10.376], [-3.112, 1.748, 10.404], [-7.772, 4.464, 10.443], [-9.636, 0.098, 12.145], [-5.694, 0.087, 12.2], [-1.48, 3.024, 12.331], [-5.481, 2.842, 12.401], [-1.425, 0.112, 12.471], [-9.806, 2.732, 12.437], [-3.436, 1.992, 13.108], [-11.922, 2.021, 13.113], [-7.627, 2.097, 13.184], [-3.607, 5.016, 13.498], [-11.681, 5.039, 13.496], [-7.681, 5.073, 13.493], [-9.754, 3.787, 14.414], [-5.551, 3.788, 14.437], [-1.468, 3.763, 14.493], [-9.771, 1.072, 14.82], [-5.543, 1.067, 14.851], [-1.457, 1.067, 15.017], [-7.654, 2.238, 15.619], [-11.795, 2.247, 15.649], [-3.523, 2.251, 15.659], [-7.661, 4.684, 15.886], [-11.81, 4.67, 15.929], [-3.514, 4.671, 15.953], [-9.722, 2.94, 16.925], [-1.443, 2.944, 17.026], [-5.593, 2.94, 16.945], [-9.727, 0.03, 17.037], [-1.442, -0.021, 17.14], [-5.6, 0.024, 17.056], [-7.662, 1.201, 17.863], [-11.788, 1.198, 17.894], [-3.526, 1.198, 17.901], [-7.661, 3.886, 18.514], [-11.784, 3.883, 18.536], [-3.527, 3.883, 18.545], [-9.721, 2.722, 19.348], [-1.448, 2.727, 19.411], [-5.598, 2.723, 19.361], [-9.722, 0.302, 19.47], [-1.445, 0.316, 19.506], [-5.592, 0.301, 19.477], [-7.661, 1.988, 20.507], [-11.789, 2.011, 20.543], [-3.53, 2.007, 20.549], [-7.659, 4.959, 20.678], [-11.776, 4.979, 20.668], [-3.542, 4.978, 20.674], [-9.702, 3.791, 21.496], [-1.45, 3.838, 21.501], [-5.62, 3.79, 21.505], [-9.722, 1.094, 22.107], [-1.446, 1.159, 22.104], [-5.599, 1.094, 22.111], [-7.657, 2.273, 22.906], [-11.827, 2.307, 22.959], [-3.49, 2.308, 22.962], [-7.664, 4.705, 23.115], [-11.782, 4.703, 23.059], [-3.539, 4.704, 23.065], [-9.707, 2.942, 24.093], [-1.446, 3.134, 24.171], [-5.61, 2.939, 24.1], [-9.744, -0.009, 24.274], [-1.447, 0.109, 24.186], [-5.582, -0.013, 24.271]]}, "structure_relaxed_in_r2scan": {"lattice_angstrom": [[0.0, 5.38, 0.0], [-12.424, 0.0, 0.0], [-6.105, 1.712, 40.026]], "species": ["Ru", "Ru", "Ru", "Ru", "Ru", "Ru", "Si", "Si", "Si", "Ru", "Ru", "Ru", "Ru", "Ru", "Ru", "Si", "Si", "Si", "Si", "N", "N", "N", "N", "N", "N", "N", "N", "Al", "Al", "Al", "Al", "Al", "Al", "Al", "Al", "N", "N", "N", "N", "N", "N", "N", "N", "Al", "Al", "Al", "Al", "Al", "Al", "Al", "Al", "N", "N", "N", "N", "N", "N", "N", "N", "Al", "Al", "Al", "Al", "Al", "Al", "Al", "Al", "N", "N", "N", "N", "N", "N", "N", "N", "Al", "Al", "Al", "Al", "Al", "Al", "Al", "Al", "N", "N", "N", "N", "N", "N", "N", "N", "Al", "Al", "Al", "Al", "Al", "Al", "Al", "Al", "N", "N", "N", "N", "N", "N", "N", "N", "Al", "Al", "Al", "Al", "Al", "Al", "Al", "Al", "N", "N", "N", "N", "N", "N", "N", "N", "Al", "Al", "Al", "Al", "Al", "Al", "Al", "Al", "N", "N", "N", "N", "N", "N", "N", "N", "Al", "Al", "Al", "Al", "Al", "Al", "Al", "Al", "N", "N", "N", "N", "N", "N", "N", "N", "Al", "Al", "Al", "Al", "Al", "Al", "Al", "Al", "Ru", "Ru", "Si", "Si", "Ru", "Si", "Ru", "Ru", "Ru", "Si", "Si", "Si", "Ru", "Ru", "Ru", "Ru", "Ru", "Ru", "Si", "Si", "Si", "Ru", "Ru", "Ru", "Ru", "Ru", "Ru", "Si", "Si", "Si", "Ru", "Ru", "Ru", "Ru", "Ru", "Ru", "Si", "Si", "Si", "Ru", "Ru", "Ru", "Ru", "Ru", "Ru", "Si", "Si", "Si", "Ru", "Ru", "Ru", "Ru", "Ru", "Ru", "Si", "Si", "Si", "Ru", "Ru", "Ru", "Ru", "Ru", "Ru", "Si", "Si", "Si"], "cartesian_positions_angstrom": [[-1.549, 4.832, -14.904], [-9.788, 4.819, -14.867], [-5.73, 4.819, -14.867], [-9.998, 2.057, -14.172], [-5.518, 2.054, -14.174], [-1.548, 2.144, -14.238], [-7.764, 0.462, -13.794], [-3.527, 0.907, -13.457], [-11.99, 0.911, -13.45], [-3.594, 3.95, -13.363], [-11.927, 3.953, -13.365], [-7.756, 3.462, -13.435], [-9.452, 0.107, -12.25], [-6.075, 0.111, -12.251], [-1.548, 0.189, -12.114], [-1.549, 3.228, -12.121], [-5.269, 3.047, -12.04], [-10.262, 3.045, -12.037], [-7.767, 1.888, -11.765], [-1.552, 2.754, -10.352], [-4.748, 2.703, -10.317], [-10.782, 2.703, -10.314], [-3.029, 0.04, -10.238], [-0.077, 0.041, -10.237], [-6.194, 5.337, -10.099], [-9.335, 5.338, -10.097], [-7.765, 2.556, -10.11], [-3.115, 1.81, -9.772], [-12.414, 1.81, -9.769], [-10.938, 4.521, -9.703], [-4.591, 4.52, -9.705], [-7.765, 4.435, -9.66], [-1.553, 4.529, -9.604], [-6.18, 1.72, -9.547], [-9.35, 1.72, -9.545], [-3.104, 1.824, -7.829], [-12.425, 1.824, -7.828], [-10.9, 4.479, -7.774], [-4.63, 4.479, -7.775], [-7.765, 4.453, -7.737], [-1.553, 4.486, -7.727], [-6.19, 1.788, -7.685], [-9.34, 1.788, -7.684], [-3.104, 0.025, -7.195], [-0.002, 0.025, -7.194], [-1.553, 2.696, -7.186], [-6.2, 5.349, -7.172], [-9.33, 5.349, -7.172], [-4.632, 2.704, -7.159], [-10.897, 2.704, -7.158], [-7.764, 2.676, -7.135], [-9.321, -0.011, -5.266], [-10.882, 2.694, -5.261], [-6.208, 5.369, -5.266], [-7.765, 2.682, -5.245], [-3.106, 5.394, -5.282], [-4.647, 2.694, -5.262], [-0.0, 0.015, -5.282], [-1.553, 2.688, -5.28], [-10.877, 4.488, -4.682], [-0.005, 1.797, -4.678], [-7.765, 4.479, -4.679], [-9.324, 1.787, -4.685], [-4.652, 4.487, -4.682], [-6.205, 1.787, -4.685], [-1.553, 4.49, -4.699], [-3.101, 1.797, -4.678], [-10.871, 4.483, -2.781], [0.0, 1.793, -2.781], [-7.765, 4.483, -2.781], [-9.318, 1.793, -2.781], [-4.659, 4.483, -2.781], [-6.212, 1.793, -2.781], [-1.553, 4.483, -2.781], [-3.106, 1.793, -2.781], [-9.318, 0.0, -2.193], [-10.871, 2.69, -2.193], [-6.212, 5.38, -2.193], [-7.765, 2.69, -2.193], [-3.106, 5.38, -2.193], [-4.659, 2.69, -2.193], [0.0, 0.0, -2.193], [-1.553, 2.69, -2.193], [-9.318, 0.0, -0.294], [-10.871, 2.69, -0.294], [-6.212, 5.38, -0.294], [-7.765, 2.69, -0.294], [-3.106, 5.38, -0.294], [-4.659, 2.69, -0.294], [0.0, 0.0, -0.294], [-1.553, 2.69, -0.294], [-10.871, 4.483, 0.294], [0.0, 1.793, 0.294], [-7.765, 4.483, 0.294], [-9.318, 1.793, 0.294], [-4.659, 4.483, 0.294], [-6.212, 1.793, 0.294], [-1.553, 4.483, 0.294], [-3.106, 1.793, 0.294], [-10.871, 4.483, 2.193], [0.0, 1.793, 2.193], [-7.765, 4.483, 2.193], [-9.318, 1.793, 2.193], [-4.659, 4.483, 2.193], [-6.212, 1.793, 2.193], [-1.553, 4.483, 2.193], [-3.106, 1.793, 2.193], [-9.318, 0.0, 2.781], [-10.871, 2.69, 2.781], [-6.212, 5.38, 2.781], [-7.765, 2.69, 2.781], [-3.106, 5.38, 2.781], [-4.659, 2.69, 2.781], [0.0, 0.0, 2.781], [-1.553, 2.69, 2.781], [-9.316, 0.005, 4.684], [-10.867, 2.69, 4.687], [-6.215, 5.383, 4.683], [-7.765, 2.694, 4.696], [-3.108, 5.375, 4.682], [-4.664, 2.691, 4.684], [0.0, -0.003, 4.681], [-1.553, 2.691, 4.671], [-10.867, 4.487, 5.267], [-0.005, 1.793, 5.257], [-7.765, 4.492, 5.274], [-9.318, 1.793, 5.281], [-4.664, 4.485, 5.27], [-6.212, 1.792, 5.278], [-1.553, 4.478, 5.27], [-3.103, 1.794, 5.256], [-3.1, 1.793, 7.142], [-0.008, 1.792, 7.145], [-10.859, 4.491, 7.17], [-4.674, 4.487, 7.174], [-1.553, 4.474, 7.172], [-7.766, 4.503, 7.186], [-6.213, 1.79, 7.192], [-9.317, 1.792, 7.2], [-10.898, 2.692, 7.737], [-3.109, 0.011, 7.738], [-4.636, 2.684, 7.741], [-12.423, 0.01, 7.742], [-7.76, 2.715, 7.753], [-1.556, 2.672, 7.773], [-9.318, 5.376, 7.786], [-6.214, 5.379, 7.788], [-10.904, 2.688, 9.621], [-3.124, 5.38, 9.619], [-4.63, 2.671, 9.624], [-12.407, 5.381, 9.631], [-1.556, 2.653, 9.67], [-7.759, 2.739, 9.654], [-9.304, 0.007, 9.738], [-6.236, 5.384, 9.745], [-1.563, 4.495, 10.178], [-9.317, 1.841, 10.147], [-6.217, 1.83, 10.2], [-4.611, 4.447, 10.228], [-10.92, 4.449, 10.262], [-12.406, 1.757, 10.387], [-3.119, 1.743, 10.421], [-7.763, 4.472, 10.447], [-9.638, 0.078, 12.143], [-5.687, 0.056, 12.228], [-1.475, 2.96, 12.33], [-5.467, 2.782, 12.434], [-1.407, 0.053, 12.51], [-9.806, 2.677, 12.478], [-3.421, 1.933, 13.126], [-11.921, 1.963, 13.131], [-7.623, 2.052, 13.208], [-3.624, 4.996, 13.51], [-11.651, 5.023, 13.53], [-7.679, 5.072, 13.538], [-9.73, 3.775, 14.421], [-5.559, 3.755, 14.45], [-1.462, 3.75, 14.477], [-9.771, 1.05, 14.843], [-5.534, 1.027, 14.874], [-1.458, 1.031, 15.044], [-7.644, 2.219, 15.648], [-11.801, 2.218, 15.672], [-3.521, 2.221, 15.669], [-7.656, 4.664, 15.921], [-11.804, 4.643, 15.939], [-3.505, 4.645, 15.95], [-9.718, 2.918, 16.943], [-1.44, 2.899, 17.032], [-5.589, 2.91, 16.97], [-9.72, -0.004, 17.073], [-1.434, -0.081, 17.177], [-5.597, -0.016, 17.088], [-7.659, 1.168, 17.9], [-11.785, 1.162, 17.919], [-3.515, 1.161, 17.917], [-7.655, 3.838, 18.54], [-11.789, 3.843, 18.555], [-3.512, 3.847, 18.558], [-9.716, 2.681, 19.372], [-1.441, 2.684, 19.425], [-5.59, 2.685, 19.388], [-9.723, 0.258, 19.504], [-1.44, 0.285, 19.53], [-5.583, 0.262, 19.506], [-7.654, 1.958, 20.532], [-11.774, 1.983, 20.56], [-3.53, 1.983, 20.562], [-7.651, 4.932, 20.712], [-11.775, 4.95, 20.716], [-3.532, 4.953, 20.719], [-9.69, 3.76, 21.533], [-1.441, 3.805, 21.527], [-5.617, 3.762, 21.541], [-9.714, 1.056, 22.144], [-1.44, 1.136, 22.125], [-5.591, 1.057, 22.147], [-7.652, 2.226, 22.945], [-11.829, 2.266, 22.986], [-3.477, 2.267, 22.986], [-7.654, 4.651, 23.155], [-11.771, 4.66, 23.113], [-3.534, 4.66, 23.116], [-9.723, 2.895, 24.124], [-1.441, 3.097, 24.187], [-5.581, 2.893, 24.13], [-9.738, -0.063, 24.335], [-1.44, 0.074, 24.199], [-5.57, -0.066, 24.334]]}}], "notes_on_the_results": {"notes": ["the search could add or remove atoms at the chemical potentials given, as if from a reservoir, and the interface energy includes what that gained; had the two crystals been their only source, with pure elements left over, the same cells would give 2.78 J/m², or less if those elements reacted in turn"]}, "run_times": ["structure search with the learned potential PET-MAD, 2 runs (195 to 229 atoms): 1,207 to 1,272 s each on 16 vCPUs (AMD EPYC).", "r²SCAN relaxation in our DFT code, 2 runs (195 to 229 atoms): 287 to 782 s each on 16 vCPUs (Intel Xeon).", "r²SCAN single point in our DFT code (195 atoms): 1,053 s on 16 vCPUs (Intel Xeon).", "r²SCAN single point in our DFT code (229 atoms): 242 s on 16 vCPUs (Intel Xeon)."]}